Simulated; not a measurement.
{"material": "amorphous Al₅₀Hf₅₀ oxide", "nominal_atomic_percent": {"Al": 18.18, "Hf": 18.18, "O": 63.64}, "how_its_cells_were_made": "The learned potential PET-MAD-S 1.6 cooled 6 melts of about 99 atoms (starting temperature 4000 to 4500 K) at 88 to 98 K/ps, with its pressure corrected to DFT's, to 45% of their starting temperature, and then to 300 K in a few ps. VASP, in r²SCAN+rVV10 without spin, then relaxed each glass's atoms and volume at 0 K. Springs kept the hot anions from pairing. So fast a quench leaves more disorder than a real glass has, and the composition may really crystallise or unmix.", "cell": "Number 6 of 6. One cell's values scatter about the glass's.", "atoms_in_the_cell": {"Al": 18, "Hf": 18, "O": 63}, "structure": {"method": "A learned potential's quench, last relaxed in r²SCAN+rVV10 by our DFT code.", "cubic_cell_side_angstrom": 10.321, "positions_angstrom": {"Al": [[3.08, 9.54, 6.18], [2.49, 1.71, 9.92], [3.38, 3.02, 2.2], [4.63, 0.95, 3.97], [6.14, 7.66, 8.35], [8.55, 6.61, 9.18], [5.37, 6.56, 0.4], [3.65, 7.33, 2.76], [5.47, 3.29, 5.83], [8.75, 0.11, 4.44], [6.68, 4.83, 8.09], [4.81, 3.55, 10.14], [1.9, 5.5, 3.38], [5.78, 8.87, 5.25], [4.94, 1.14, 7.89], [9.95, 3.88, 9.01], [0.8, 9.02, 4.35], [9.66, 6.52, 4.86]], "Hf": [[2.18, 9.87, 1.74], [1.19, 2.07, 4.01], [6.63, 5.88, 3.74], [7.62, 1.84, 9.21], [9.61, 1.36, 1.4], [10.07, 8.93, 9.41], [5.51, 9.97, 0.8], [1.24, 6.52, 7.13], [2.76, 3.33, 7.29], [8.84, 3.63, 5.81], [8.56, 8.2, 1.89], [9.29, 4.65, 2.02], [4.26, 6.05, 5.96], [6.83, 2.37, 2.58], [2.94, 8.79, 9.03], [7.69, 9.83, 7.13], [2.12, 5.33, 10.3], [0.36, 1.01, 7.03]], "O": [[5.74, 2.26, 4.36], [2.44, 5.13, 6.29], [7.71, 3.71, 1.41], [5.26, 4.74, 4.73], [0.13, 4.84, 0.36], [4.02, 8.82, 1.82], [4.28, 5.24, 10.11], [5.9, 8.84, 7.0], [10.05, 7.16, 8.28], [7.84, 8.27, 8.53], [7.39, 1.21, 0.77], [1.63, 1.85, 8.39], [9.4, 8.82, 3.68], [9.41, 9.91, 6.09], [10.3, 2.95, 2.63], [7.91, 4.01, 3.93], [0.6, 7.6, 5.48], [1.63, 10.25, 5.47], [1.52, 8.72, 0.21], [5.02, 3.09, 1.56], [9.48, 2.72, 7.56], [4.88, 8.05, 9.64], [1.29, 4.48, 8.47], [2.68, 3.31, 0.58], [7.16, 9.88, 5.03], [0.66, 0.34, 3.1], [9.07, 0.29, 8.54], [7.04, 3.84, 6.59], [5.91, 0.47, 9.29], [8.32, 1.06, 3.03], [9.65, 1.81, 5.1], [4.58, 4.32, 7.16], [9.32, 7.32, 0.29], [10.01, 5.21, 6.06], [8.06, 6.28, 2.32], [6.78, 8.55, 1.27], [4.27, 2.02, 6.4], [1.19, 9.52, 8.09], [5.2, 6.42, 2.15], [5.56, 0.61, 2.52], [7.95, 6.69, 4.96], [6.75, 6.28, 9.63], [2.34, 6.81, 8.95], [5.4, 7.35, 4.59], [3.45, 0.19, 0.08], [9.4, 2.53, 10.07], [8.54, 4.95, 8.55], [2.43, 6.15, 1.78], [2.37, 3.79, 3.4], [3.06, 7.82, 6.74], [2.01, 8.47, 3.2], [1.23, 1.13, 0.74], [6.36, 3.47, 9.25], [9.46, 9.74, 0.88], [3.14, 6.39, 4.2], [3.71, 10.17, 7.7], [5.94, 6.29, 7.28], [3.11, 1.42, 3.07], [6.78, 1.29, 7.28], [4.33, 9.84, 4.93], [4.0, 2.4, 9.0], [1.54, 2.53, 5.93], [0.15, 5.74, 3.45]]}}, "density": {"method": "The volume that VASP's r²SCAN+rVV10 gave after the learned potential's quench.", "known_error": "It was 4% from the measured density (root mean square) in 45 oxide glasses and dense films.", "g_per_cm3": 7.11}, "thermal_conductivity": {"method": "Calculated by the harmonic theory of Allen and Feldman, in r²SCAN+rVV10 without spin, by our plane-wave PAW DFT code. That relaxed the cell's atoms again at its volume, to 0.003 eV/Å, and found its force constants by perturbation theory, at 500 eV and Γ. They were interpolated to 4×4×4 wavevectors, with the long-ranged forces of the Born charges. A mode's diffusivity sums its couplings to the others by the heat flux, and we gave that sum's delta function a Gaussian's standard deviation of 1.3 meV, which is four spacings of the lower half of the modes. The modes have Bose–Einstein statistics, and the structure is frozen at every temperature. Anharmonicity, the long free paths of sound waves, any electrons' heat and a film's interfaces are left out.", "known_error": "It usually reads low, and it failed its check on films. For about 55 bulk oxide glasses at room temperature, it gave a median 0.8 of the measured value, and 0.65 to 1.1 for eight in ten. About a quarter of those were measured as diffusivities, which we multiplied by our own heat capacities. For 19 oxide and nitride films the median was 0.8 too, but that range was 0.5 to 1.6, and it predicted the changes between one laboratory's films no better than assuming none. In–Zn and In–Ga–Zn oxides read 0.45 to 0.75, and no oxide of Hf or Zr could be checked. Other temperatures are nearly unchecked, and the cold values can be much lower still, as Si₃N₄'s was at 100 K.", "at_300_k_w_per_m_k": 0.941, "along_x_y_and_z_at_300_k_w_per_m_k": [1.01, 0.916, 0.903], "by_temperature_w_per_m_k": {"100 K": 0.397, "150 K": 0.588, "200 K": 0.741, "250 K": 0.856, "300 K": 0.941, "400 K": 1.05, "500 K": 1.12, "600 K": 1.15}}, "dielectric_response": {"method": "Perturbation theory in r²SCAN+rVV10 by our DFT code, on a shifted 2×2×2 mesh, with the ions' part from the harmonic modes at Γ. One soft mode can dominate that part in a cell.", "known_error": "These weren't themselves checked against measurements. In 356 oxide cells both constants were a median 2% above those of a method in VASP, whose static constant erred by about 25% against measured oxides. That one was 1.6 to 1.8 times too high for five of nine films with much La or Zr, and only 0.4 to 0.6 of the four highest measured constants, those of Nb₂O₅, SrTa₂O₆, LaLuO₃ and a bismuth borate.", "electronic_dielectric_constant": 3.79, "static_dielectric_constant": 15.5, "mean_born_charges_e": {"Al": 3.01, "Hf": 4.74, "O": -2.21}}, "run_times": ["r²SCAN+rVV10 relaxation, perturbation theory with a field and Allen–Feldman sums in our DFT code (99 atoms): 659 s on 16 vCPUs (AMD EPYC)."]}